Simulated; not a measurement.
{"formula": "C6H16Cl2N4O10", "space_group": "P2_1/c", "property": "orbital make-up of the electronic states", "method": {"name": "r²SCAN+rVV10, with Löwdin's projections of the states", "program": "our DFT code", "known_error": "In our tests on 61 crystals, our DFT code and VASP agreed within 0.05 eV on a centre and 1 point on a share nine times in ten, but another choice of orbitals often changes a share by 10 to 60% of itself, and typically moves a centre by 0.1 eV, or by 0.3 for an early metal's d and 0.7 for a metal's p."}, "notes": ["Our DFT code projects the states on free atoms' orbitals, made orthogonal by Löwdin's method, and our own script averages over energy, so counts and shares are approximate.", "A shell's centre is the mean energy of the middle 80% of its filled states, over all its element's atoms, and its marks are the means around their 10% and 90% points. Its count includes its share of the bonds, so a formally empty shell has one too.", "Energies are from the valence-band top, and states are counted down to −12 eV. A shell may have gaps between its marks, so its centre is a mean and needn't be a level. Weight in a distant band can pull a mark far out, and the centre too.", "The shares of the highest filled and the lowest empty state are means over any states that are degenerate with them. Those within 0.3 eV can differ, since a flatter band nearby can outweigh that state.", "The rest of the states lies in shells that aren't named, such as most elements' outer s, or in no orbital, as between the atoms.", "The remaining notes are on the crystal's structure and ground state.", "In a crystal of molecules, the gap in r²SCAN+rVV10 was typically 35 to 45% narrower than by G₀W₀ in our tests."], "caution": "Some of these results are doubtful; see the notes after them.", "structure": {"cell": {"a": 8.295, "b": 7.508, "c": 13.518, "beta": 127.6}, "sites": [["C", "4e", 0.0788, 0.0754, 0.0269], ["C", "4e", 0.1676, 0.1354, 0.629], ["C", "4e", 0.356, 0.1507, 0.764], ["H", "4e", 0.0798, 0.6914, 0.4229], ["H", "4e", 0.0722, 0.0264, 0.6188], ["H", "4e", 0.2194, 0.1066, 0.5735], ["H", "4e", 0.2236, 0.0754, 0.8504], ["H", "4e", 0.2192, 0.2061, 0.3284], ["H", "4e", 0.4338, 0.1943, 0.9407], ["H", "4e", 0.4507, 0.2378, 0.2766], ["H", "4e", 0.4463, 0.0294, 0.7938], ["O", "4e", 0.1186, 0.5339, 0.8007], ["O", "4e", 0.2136, 0.7305, 0.7069], ["O", "4e", 0.2188, 0.0741, 0.0187], ["O", "4e", 0.3106, 0.7075, 0.4079], ["O", "4e", 0.4624, 0.5506, 0.8786], ["N", "4e", 0.0461, 0.2035, 0.0813], ["N", "4e", 0.3033, 0.1796, 0.8504], ["Cl", "4e", 0.278, 0.651, 0.8226]], "relaxed_in": "r²SCAN+rVV10", "starting_structure": "a measured one from the Crystallography Open Database"}, "values": {"filled_shells": {"C 2p": {"electrons_per_atom": 2.6, "centre_eV": -5.34, "lower_mark_eV": -9.3, "upper_mark_eV": -2.9}, "H 1s": {"electrons_per_atom": 0.6, "centre_eV": -6.23, "lower_mark_eV": -10.1, "upper_mark_eV": -3.2}, "O 2p": {"electrons_per_atom": 4.7, "centre_eV": -3.58, "lower_mark_eV": -8.2, "upper_mark_eV": -1.1}, "N 2p": {"electrons_per_atom": 3.9, "centre_eV": -6.57, "lower_mark_eV": -9.8, "upper_mark_eV": -1.1}, "Cl 3p": {"electrons_per_atom": 1.4, "centre_eV": -8.28, "lower_mark_eV": -8.8, "upper_mark_eV": -6.5}}, "shares_within_0.3_eV_of_the_valence_band_top_percent": {"O 2p": 81, "N 2p": 6, "C 2p": 6, "H 1s": 1, "the rest": 6}, "shares_within_0.3_eV_of_the_conduction_band_bottom_percent": {"C 2p": 44, "O 2p": 27, "N 2p": 21, "H 1s": 2, "the rest": 6}, "shares_of_the_highest_filled_state_percent": {"O 2p": 80, "C 2p": 7, "N 2p": 7, "H 1s": 1, "the rest": 6}, "shares_of_the_lowest_empty_state_percent": {"C 2p": 44, "O 2p": 26, "N 2p": 19, "H 1s": 3, "the rest": 7}}, "ground_state": {"method": "r²SCAN+rVV10", "program": "our DFT code", "energy_above_hull_meV_per_atom": 547, "magnetic_order": "none"}, "notes_on_the_results": {"notes": ["What a shell has below the lowest energy that is counted, as in the 2s bands of N, O and F, is left out, so its count can be short. That limit may run through a band here, so the marks and centres of H 1s may depend on it.", "The remaining notes are on the crystal's structure and ground state.", "Its volume ends 6% smaller than in the measured structure from which it began. The calculation leaves out thermal and zero-point expansion."]}, "run_times": {"this_property": ["Our DFT code, r²SCAN+rVV10 single point with density of states (76 atoms, 36 k-points, 336-point k-mesh for the density of states): 4.5 min on 16 vCPUs (Intel Xeon)."]}}